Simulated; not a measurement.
{"formula": "Sr2YGaS5", "space_group": "Cmc2_1", "property": "infrared spectrum", "method": {"name": "r²SCAN, from the harmonic vibrations at Γ and the Born charges", "program": "dft", "known_error": "In our tests of r²SCAN on 200 measured infrared and Raman lines of 41 crystals, half of the frequencies were within 1.6% and nine in ten within 7%, soft ones worst, but no intensity was compared with a measurement."}, "notes": ["By symmetry, the optical modes are 9A2, seen in Raman spectra alone; and 17A1 + 8B1 + 17B2, seen in both Raman and infrared spectra.", "Only a few kinds of bond are examined in naming a mode's motion, so it may also stretch others.", "The lines are at their harmonic, transverse frequencies. Stability away from Γ wasn't calculated. Intensities are areas, averaged over directions and for a mole of the formula as it's written. A relative one has the largest as 100, and is null where symmetry forbids the line. Brackets give the direction of the field that is absorbed. Only the main shares of the kinetic energy are given.", "The remaining notes are on the crystal's structure and ground state.", "The gap in r²SCAN is typically 20 to 30% too narrow, by our tests."], "values": {"infrared_active_lines": 42, "strongest_line_cm-1": 197, "its_intensity_km_per_mol": 601, "total_intensity_km_per_mol": 3461, "highest_polar_longitudinal_frequency_cm-1": 406, "lines": [{"frequency_cm-1": 51, "symmetry": "A1 (∥ c)", "relative_intensity": 3, "raman_active": true, "kinetic_energy": "S 36%, Sr 24%, Y 24%"}, {"frequency_cm-1": 61, "symmetry": "B2 (∥ b)", "relative_intensity": 0, "raman_active": true, "kinetic_energy": "Sr 65%, Y 19%"}, {"frequency_cm-1": 61, "symmetry": "A1 (∥ c)", "relative_intensity": 0, "raman_active": true, "kinetic_energy": "Sr 59%, S 20%, Ga 17%"}, {"frequency_cm-1": 67, "symmetry": "A2", "relative_intensity": null, "raman_active": true, "kinetic_energy": "Y 43%, S 30%, Ga 23%"}, {"frequency_cm-1": 78, "symmetry": "A2", "relative_intensity": null, "raman_active": true, "kinetic_energy": "Sr 67%, S 18%"}, {"frequency_cm-1": 79, "symmetry": "B2 (∥ b)", "relative_intensity": 10, "raman_active": true, "kinetic_energy": "Sr 36%, S 32%, Ga 19%"}, {"frequency_cm-1": 82, "symmetry": "A2", "relative_intensity": null, "raman_active": true, "kinetic_energy": "Sr 81%"}, {"frequency_cm-1": 84, "symmetry": "A1 (∥ c)", "relative_intensity": 0, "raman_active": true, "kinetic_energy": "Sr 44%, Ga 31%, S 16%"}, {"frequency_cm-1": 86, "symmetry": "B1 (∥ a)", "relative_intensity": 0, "raman_active": true, "kinetic_energy": "Sr 45%, Y 24%, S 20%"}, {"frequency_cm-1": 92, "symmetry": "B2 (∥ b)", "relative_intensity": 0, "raman_active": true, "kinetic_energy": "Ga 42%, S 29%, Sr 21%"}, {"frequency_cm-1": 95, "symmetry": "A1 (∥ c)", "relative_intensity": 8, "raman_active": true, "kinetic_energy": "Sr 63%, S 22%"}, {"frequency_cm-1": 99, "symmetry": "B1 (∥ a)", "relative_intensity": 0, "raman_active": true, "kinetic_energy": "Ga 47%, Y 26%, S 21%"}, {"frequency_cm-1": 103, "symmetry": "B1 (∥ a)", "relative_intensity": 0, "raman_active": true, "kinetic_energy": "Sr 92%"}, {"frequency_cm-1": 104, "symmetry": "B2 (∥ b)", "relative_intensity": 2, "raman_active": true, "kinetic_energy": "Sr 75%"}, {"frequency_cm-1": 107, "symmetry": "A2", "relative_intensity": null, "raman_active": true, "kinetic_energy": "Ga 38%, Y 26%, Sr 21%"}, {"frequency_cm-1": 114, "symmetry": "B2 (∥ b)", "relative_intensity": 7, "raman_active": true, "kinetic_energy": "Sr 48%, S 26%, Y 24%"}, {"frequency_cm-1": 116, "symmetry": "A1 (∥ c)", "relative_intensity": 4, "raman_active": true, "kinetic_energy": "Sr 45%, S 22%, Ga 19%"}, {"frequency_cm-1": 124, "symmetry": "A1 (∥ c)", "relative_intensity": 5, "raman_active": true, "kinetic_energy": "S 41%, Sr 35%, Y 21%"}, {"frequency_cm-1": 125, "symmetry": "B2 (∥ b)", "relative_intensity": 0, "raman_active": true, "kinetic_energy": "Sr 38%, Y 25%, Ga 21%"}, {"frequency_cm-1": 151, "symmetry": "A1 (∥ c)", "relative_intensity": 0, "raman_active": true, "kinetic_energy": "Sr 59%, S 23%"}, {"frequency_cm-1": 156, "symmetry": "B2 (∥ b)", "relative_intensity": 5, "raman_active": true, "kinetic_energy": "Sr 43%, S 39%"}, {"frequency_cm-1": 174, "symmetry": "B1 (∥ a)", "relative_intensity": 0, "raman_active": true, "kinetic_energy": "S 91%"}, {"frequency_cm-1": 174, "symmetry": "B2 (∥ b)", "relative_intensity": 12, "raman_active": true, "kinetic_energy": "S 73%, Y 17%"}, {"frequency_cm-1": 176, "symmetry": "A1 (∥ c)", "relative_intensity": 4, "raman_active": true, "kinetic_energy": "S 69%"}, {"frequency_cm-1": 177, "symmetry": "A2", "relative_intensity": null, "raman_active": true, "kinetic_energy": "S 88%"}, {"frequency_cm-1": 192, "symmetry": "A2", "relative_intensity": null, "raman_active": true, "kinetic_energy": "S 86%"}, {"frequency_cm-1": 194, "symmetry": "B1 (∥ a)", "relative_intensity": 31, "raman_active": true, "kinetic_energy": "S 84%, Sr 15%"}, {"frequency_cm-1": 194, "symmetry": "A1 (∥ c)", "relative_intensity": 5, "raman_active": true, "kinetic_energy": "S 77%"}, {"frequency_cm-1": 197, "symmetry": "B1 (∥ a)", "relative_intensity": 100, "raman_active": true, "kinetic_energy": "S 80%"}, {"frequency_cm-1": 197, "symmetry": "A2", "relative_intensity": null, "raman_active": true, "kinetic_energy": "S 85%"}, {"frequency_cm-1": 198, "symmetry": "B2 (∥ b)", "relative_intensity": 3, "raman_active": true, "kinetic_energy": "S 78%"}, {"frequency_cm-1": 215, "symmetry": "A1 (∥ c)", "relative_intensity": 12, "raman_active": true, "kinetic_energy": "S 83%"}, {"frequency_cm-1": 217, "symmetry": "B2 (∥ b)", "relative_intensity": 75, "raman_active": true, "kinetic_energy": "S 82%"}, {"frequency_cm-1": 225, "symmetry": "A1 (∥ c)", "relative_intensity": 57, "raman_active": true, "kinetic_energy": "S 70%, Y 27%"}, {"frequency_cm-1": 227, "symmetry": "B2 (∥ b)", "relative_intensity": 20, "raman_active": true, "kinetic_energy": "S 86%"}, {"frequency_cm-1": 236, "symmetry": "A2", "relative_intensity": null, "raman_active": true, "kinetic_energy": "S 86%"}, {"frequency_cm-1": 236, "symmetry": "B1 (∥ a)", "relative_intensity": 66, "raman_active": true, "kinetic_energy": "S 88%"}, {"frequency_cm-1": 265, "symmetry": "A1 (∥ c)", "relative_intensity": 4, "raman_active": true, "kinetic_energy": "S 91%"}, {"frequency_cm-1": 265, "symmetry": "B2 (∥ b)", "relative_intensity": 17, "raman_active": true, "kinetic_energy": "S 78%"}, {"frequency_cm-1": 268, "symmetry": "A1 (∥ c)", "relative_intensity": 21, "raman_active": true, "kinetic_energy": "S 78%, Y 22%"}, {"frequency_cm-1": 273, "symmetry": "B1 (∥ a)", "relative_intensity": 32, "raman_active": true, "kinetic_energy": "S 79%, Ga 21%", "motion": "stretches Ga–S"}, {"frequency_cm-1": 274, "symmetry": "A2", "relative_intensity": null, "raman_active": true, "kinetic_energy": "S 80%, Ga 20%", "motion": "stretches Ga–S"}, {"frequency_cm-1": 288, "symmetry": "B2 (∥ b)", "relative_intensity": 2, "raman_active": true, "kinetic_energy": "S 81%"}, {"frequency_cm-1": 291, "symmetry": "B2 (∥ b)", "relative_intensity": 14, "raman_active": true, "kinetic_energy": "S 94%"}, {"frequency_cm-1": 294, "symmetry": "A1 (∥ c)", "relative_intensity": 0, "raman_active": true, "kinetic_energy": "S 90%"}, {"frequency_cm-1": 300, "symmetry": "A1 (∥ c)", "relative_intensity": 14, "raman_active": true, "kinetic_energy": "S 87%"}, {"frequency_cm-1": 303, "symmetry": "B2 (∥ b)", "relative_intensity": 0, "raman_active": true, "kinetic_energy": "S 92%"}, {"frequency_cm-1": 315, "symmetry": "A1 (∥ c)", "relative_intensity": 3, "raman_active": true, "kinetic_energy": "S 75%, Ga 22%", "motion": "stretches Ga–S"}, {"frequency_cm-1": 327, "symmetry": "B2 (∥ b)", "relative_intensity": 11, "raman_active": true, "kinetic_energy": "S 69%, Y 15%"}, {"frequency_cm-1": 387, "symmetry": "A1 (∥ c)", "relative_intensity": 21, "raman_active": true, "kinetic_energy": "S 69%, Ga 30%", "motion": "stretches Ga–S"}, {"frequency_cm-1": 403, "symmetry": "B2 (∥ b)", "relative_intensity": 4, "raman_active": true, "kinetic_energy": "S 67%, Ga 32%", "motion": "stretches Ga–S"}]}, "structure": {"cell": {"a": 3.94, "b": 17.787, "c": 12.364}, "sites": [["Sr", "4a", 0, 0.1158, 0], ["Sr", "4a", 0, 0.126, 0.3568], ["Y", "4a", 0, 0.2069, 0.6545], ["Ga", "4a", 0, 0.4439, 0.2515], ["S", "4a", 0, 0.0438, 0.6482], ["S", "4a", 0, 0.2935, 0.0069], ["S", "4a", 0, 0.319, 0.3097], ["S", "4a", 0, 0.3542, 0.6755], ["S", "4a", 0, 0.4975, 0.9094]], "relaxed_in": "r²SCAN", "starting_structure": "a calculated one from the Alexandria database"}, "ground_state": {"method": "r²SCAN", "program": "dft", "energy_above_hull_meV_per_atom": 19, "magnetic_order": "none"}, "notes_on_the_results": {"notes": ["The Born charges, as means over directions and each element's atoms, are 2.58 for Sr, 3.46 for Y, 2.50 for Ga and −2.22 for S. A line's dipole needn't follow from the mean Born charges, since their principal values run from 2.66 to 4.13 for Y, from 1.93 to 3.04 for Ga and from −3.06 to −1.39 for S."]}, "run_times": {"this_property": ["r²SCAN DFPT Γ-point phonons, permittivity and Born charges with their ground state (18 atoms, 40 k-points, further k-points of its own for the field's response): 1.8 min on 16 vCPUs (AMD EPYC)."]}}